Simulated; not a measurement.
{"formula": "KNbO3", "space_group": "P4mm", "property": "piezoelectric response", "method": {"name": "r²SCAN, from the Berry phases and stresses of strained cells, the Born charges and the vibrations at Γ, at 0 K", "program": "dft", "known_error": "In our tests of r²SCAN on three crystals like wurtzite, d₃₃ was 2 to 20% from the measured one, and a soft crystal's coefficients, or those whose electrons' and atoms' parts largely cancel, can be much further off."}, "notes": ["The remaining notes are on the crystal's structure and ground state.", "The gap in r²SCAN is typically 20 to 30% too narrow, by our tests."], "values": {"largest_longitudinal_e_C_per_m2": null, "largest_longitudinal_d_pC_per_N": null, "largest_shear_d_pC_per_N": null, "size_of_hydrostatic_d_pC_per_N": null, "largest_longitudinal_g_mV_m_per_N": null, "largest_thickness_coupling_k2_percent": null, "largest_shear_thickness_coupling_k2_percent": null, "largest_clamped_film_e31f_C_per_m2": null, "largest_harvesting_figure_GPa": null, "e_C_per_m2": null, "d_pC_per_N": null}, "structure": {"cell": {"a": 3.975, "c": 4.107}, "sites": [["K", "1a", 0, 0, 0], ["Nb", "1b", 0.5, 0.5, 0.4829], ["O", "1b", 0.5, 0.5, 0.0337], ["O", "2c", 0.5, 0, 0.5269]], "relaxed_in": "r²SCAN", "starting_structure": "a calculated one from the Materials Project"}, "measured": ["The measured piezoelectric coefficient d₃₃ is 29.3 pC/N, along c, for the crystal whose published structure has space group Amm2 (quoted by Bichurin et al., Materials, 2011). In this crystal's measurements, a, b and c should be those of about 3.97, 5.70 and 5.72 Å. They haven't been renamed to suit the calculated cell, which may name its axes otherwise, as may the papers."], "ground_state": {"method": "r²SCAN", "program": "dft", "energy_above_hull_meV_per_atom": 0, "magnetic_order": "none"}, "notes_on_the_results": {"notes": ["No reliable coefficients were found. A vibration at Γ is imaginary, at 124i cm⁻¹, so in r²SCAN the crystal would distort, unless zero-point motion or heat holds it. The response to a strain is given only at a minimum. That vibration's kinetic energy is 63% O and 36% Nb. Moving the atoms along the vibration at 124i cm⁻¹ would lower the space group to Cm or Pm, or further, depending on how its components are combined."]}, "run_times": {"this_property": ["r²SCAN DFPT Γ-point phonons, permittivity and Born charges with their ground state (5 atoms, 250 k-points, further k-points of its own for the field's response): 38 s on 4 vCPUs (Intel Xeon)."]}}